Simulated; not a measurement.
{"formula": "Ba5P9", "space_group": "Fdd2", "property": "orbital make-up of the electronic states", "method": {"name": "r²SCAN+rVV10, with Löwdin's projections of the states", "program": "our DFT code", "known_error": "In our tests on 61 crystals, our DFT code and VASP agreed within 0.05 eV on a centre and 1 point on a share nine times in ten, but another choice of orbitals often changes a share by 10 to 60% of itself, and typically moves a centre by 0.1 eV, or by 0.3 for an early metal's d and 0.7 for a metal's p."}, "notes": ["Our DFT code projects the states on free atoms' orbitals, made orthogonal by Löwdin's method, and our own script averages over energy, so counts and shares are approximate.", "A shell's centre is the mean energy of the middle 80% of its filled states, over all its element's atoms, and its marks are the means around their 10% and 90% points. Its count includes its share of the bonds, so a formally empty shell has one too.", "Energies are from the Fermi level, and states are counted down to −17 eV. A shell may have gaps between its marks, so its centre is a mean and needn't be a level. Weight in a distant band can pull a mark far out, and the centre too.", "Densities of states are of both spins, and are converged to about 5%, except beside narrow peaks and in dips. Those at the Fermi level are averaged over about 0.1 eV, so beside a steep edge they take in its tail.", "The rest of the states lies in shells that aren't named, such as most elements' outer s, or in no orbital, as between the atoms. Most metals' empty p shells aren't projected on, so their neighbours' counts and shares take in part of that weight.", "The empty d shell of Ba is projected on for the shares, and not for the counts.", "The d shell of Ba is wide enough to take in part of the neighbours' states, so its weight at the Fermi level can be too high.", "These states are calculated without spin–orbit coupling, which would split Ba 5p."], "values": {"filled_shells": {"Ba 5p": {"electrons_per_atom": 6.0, "centre_eV": -13.7, "lower_mark_eV": -14.3, "upper_mark_eV": -12.7}, "P 3p": {"electrons_per_atom": 4.0, "centre_eV": -3.37, "lower_mark_eV": -8.7, "upper_mark_eV": -1.1}}, "states_at_the_fermi_level_per_eV_per_atom": 0.2, "mean_states_per_eV_per_atom_in_ranges_from_the_fermi_level": {"−1.5 to 0 eV": 0.4, "−0.3 to 0 eV": 0.26, "0 to 0.3 eV": 0.19, "0 to 1.5 eV": 0.26}, "shares_at_the_fermi_level_percent": {"P 3p": 70, "Ba 5d": 23, "the rest": 7}, "states_at_the_fermi_level_per_eV_per_atom_of_its_element": {"Ba 5d": 0.13, "P 3p": 0.21}}, "structure": {"cell": {"a": 15.687, "b": 18.969, "c": 10.256}, "sites": [["Ba", "8a", 0, 0, 0], ["Ba", "16b", 0.0125, 0.1828, 0.7677], ["Ba", "16b", 0.0155, 0.1088, 0.3641], ["P", "8a", 0, 0, 0.6165], ["P", "16b", 0.04, 0.3238, 0.5917], ["P", "16b", 0.0979, 0.1754, 0.0594], ["P", "16b", 0.1058, 0.2394, 0.491], ["P", "16b", 0.1145, 0.0284, 0.73]], "relaxed_in": "r²SCAN+rVV10", "starting_structure": "a measured one from the Crystallography Open Database"}, "ground_state": {"method": "r²SCAN+rVV10", "program": "our DFT code", "energy_above_hull_meV_per_atom": 0, "magnetic_order": "none"}, "notes_on_the_results": {"notes": ["Within 1.5 eV of the Fermi level the density of states, per eV and atom and averaged over about 0.1 eV, is highest (1.08) at −1.40 eV. It stays above half of that from −1.78 to −1.18 eV. Unaveraged, it is under 0.002, as in a gap or a very light band, from about +0.47 to +0.72 eV."]}, "run_times": {"this_property": ["Our DFT code, r²SCAN+rVV10 single point with density of states, 2 runs (28 atoms, 5×5×5 k-mesh, 9×9×9 k-mesh for the density of states): 3.7 to 4.3 min each on 16 vCPUs (AMD EPYC).", "Of these, the runs added for the analysis of the shells (methods run: r²SCAN+rVV10) used 59 vCPU-minutes.", "Of these, the runs added for the analysis of the Fermi level (methods run: r²SCAN+rVV10) used 70 vCPU-minutes.", "A calculation may also rest on runs that weren't added for it."]}}